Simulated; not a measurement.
{"formula": "Rb2Cu2Si8O19", "space_group": "P2_1/m", "property": "refractive index and optical absorption", "method": {"name": "r²SCAN by independent particles, moved to HSE06's gap, without excitons, local fields, phonons or spin–orbit coupling", "program": "dft", "known_error": "We have no test on magnets, and in our tests on 54 other crystals with direct gaps over 1.2 eV, it missed the refractive index measured below the gap by 3% on average."}, "notes": ["The onsets share the error of HSE06's gap. In our tests on nine magnetic oxides of copper, HSE06's gap was always wider than the measured one, by 1.4 eV on average.", "Coordinates of k are in the reciprocal axes of the conventional cell.", "The remaining notes are on the crystal's structure and ground state.", "r²SCAN can choose the wrong magnetic order, or give one to a crystal that really has none."], "caution": "Some of these results are doubtful; see the notes after them.", "values": {"refractive_index_at_long_wavelengths": 1.5, "electronic_permittivity": 2.26, "refractive_index_at_589_nm": 1.51, "refractive_index_at_589_nm_by_polarisation": {"along b": 1.48, "at 38° from a": 1.53, "at 33° from c": 1.53}, "birefringence_at_long_wavelengths": 0.049, "birefringence_at_589_nm": 0.055, "abbe_number": 64, "onset_of_direct_absorption_at_1_per_μm_eV": 4.71, "onset_above_band_gap_eV": 0.01, "onset_of_direct_absorption_at_10_per_μm_eV": 4.71, "direct_absorption_at_589_nm_per_μm": 0, "efficiency_of_an_ideal_solar_cell_0.5_μm_thick_by_direct_absorption_percent": 0.0}, "structure": {"cell": {"a": 9.839, "b": 8.399, "c": 11.508, "beta": 95.43}, "sites": [["Rb", "2e", 0.0317, 0.25, 0.5607], ["Rb", "2e", 0.3991, 0.25, 0.0262], ["Cu", "4f", 0.3494, 0.0087, 0.5187], ["Si", "4f", 0.069, 0.0648, 0.8888], ["Si", "4f", 0.1555, 0.0683, 0.2849], ["Si", "4f", 0.3102, 0.5617, 0.7749], ["Si", "4f", 0.4223, 0.565, 0.2599], ["O", "2a", 0, 0, 0], ["O", "2e", 0.1098, 0.25, 0.9097], ["O", "2e", 0.1029, 0.25, 0.2591], ["O", "2e", 0.6194, 0.25, 0.7597], ["O", "2e", 0.6529, 0.25, 0.2209], ["O", "4f", 0.0345, 0.5485, 0.2271], ["O", "4f", 0.1849, 0.025, 0.4189], ["O", "4f", 0.2105, 0.5288, 0.8783], ["O", "4f", 0.2506, 0.0071, 0.6527], ["O", "4f", 0.2903, 0.0421, 0.2123], ["O", "4f", 0.4566, 0.0243, 0.8237], ["O", "4f", 0.47, 0.5207, 0.3938]], "relaxed_in": "r²SCAN", "starting_structure": "a measured one from the Crystallography Open Database"}, "ground_state": {"method": "r²SCAN", "program": "dft", "energy_above_hull_meV_per_atom": 1, "magnetic_order": "antiferromagnetic"}, "notes_on_the_results": {"notes": ["Every transition is moved up by 2.50 eV, which makes the least direct gap 4.71 eV, as in HSE06. That is also its band gap, to within 0.02 eV.", "The transition across r²SCAN's least direct gap, at the zone-boundary point k = (0.5, 0, −0.5), is weak: its Kane energy 2|p|²/m is 0.06 eV, as a mean over polarisations. Several states lie at each end, and the Kane energy is summed over those at one end. No transition at that point up to 3.0 eV higher has a mean Kane energy of 1 eV. But absorption is strong just above that gap, so the transition across the least direct gap doesn't describe the edge.", "Some polarisation reaches 1 per μm at 4.71 eV, and each has done so by 5.36 eV. But they don't all reach it at once until 7.78 eV.", "Up to 12 eV, the mean ε₂, smoothed by 0.1 eV, has peaks of 0.19 at 5.7 eV, 0.48 at 6.8 eV and 0.85 at 7.8 eV.", "The shift exceeds the gap that it corrects, so the strength of the absorption near the edge is uncertain. Where that absorption is strong, the index is uncertain too, even at long wavelengths. In a magnet one shift for all transitions is crude, and those within an ion's own shell, which colour many such crystals, are missing.", "The remaining notes are on the crystal's structure and ground state.", "Without a U, the gap in r²SCAN of a compound with moments on an open d shell can be several times too narrow."]}, "run_times": {"this_property": ["HSE06 single point with band energies (62 atoms, 8 k-points, bands at 4 k-points, spin-polarised): 1.9 min on 32 vCPUs (AMD EPYC).", "r²SCAN single point with independent-particle optics (62 atoms, 48 k-points, 24-point k-mesh for the optics, 398 bands, k·p interpolation between the k-points, spin-polarised): 4.2 min on 16 vCPUs (AMD EPYC).", "r²SCAN single point with independent-particle optics (62 atoms, 48 k-points, 1 k-point for the optics, 90 empty bands, spin-polarised): 4.7 min on 16 vCPUs (AMD EPYC).", "Together these used 3.4 vCPU-hours."]}}